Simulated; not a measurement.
{"formula": "Tl3TiBr6", "space_group": "P2_1/c", "property": "relaxed structure and formation energy", "method": {"name": "r²SCAN+U+rVV10 (U = 1.4 eV on Ti)", "program": "our DFT code", "known_error": "On oxides and halides with a U in our tests, it missed measured formation enthalpies by 0.03 eV per atom and volumes by 2% on average. Its competing phases and elements may have used any of our builds. Put on one zero, their energies agreed within 0.13 meV per atom in nine of ten, but about one magnetic run in fifty ended in another state."}, "notes": ["A learned potential took the relaxation's first steps, and DFT finished it. No distortion of lower symmetry was looked for, except any that an order of spins or orbitals brings, so the crystal may be unstable against one.", "The values with spin–orbit coupling rest on a further run, with no atom moved and the spins started along c. All the others leave it out. In our tests on six compounds, our DFT code and VASP differed by 0.01 eV per atom on average in the coupling's effect on the formation energy.", "The hull is built from a list of measured and predicted phases of these elements, in the same method. Most of those were relaxed by a learned potential and then loosely by DFT, which in a few left the potential's cell as it was.", "The energies of the metals with a U, and of O₂, F₂ and Cl₂, each have a shift that is fitted to measured formation enthalpies.", "A label such as Tl1 counts that element's sites, in the structure's order.", "The formation energy is relative to hcp Tl, Ti's fitted energy and solid Br₂.", "Our list of phases has no other structure of this formula, so none was compared.", "In our tests on five chlorides and bromides, the gap in r²SCAN with a U was up to 1.5 eV too narrow.", "r²SCAN+U+rVV10 can choose the wrong magnetic order, or give one to a crystal that really has none.", "A U can give moments to a compound with one d electron that really has none, as it does the metal SrVO₃, and VO₂, whose ions really pair."], "caution": "Some of these results are doubtful; see the notes after them.", "structure": {"cell": {"a": 7.174, "b": 8.412, "c": 12.307, "beta": 119.85}, "sites": [["Tl", "2a", 0, 0, 0], ["Tl", "4e", 0.1941, 0.0953, 0.747], ["Ti", "2d", 0.5, 0, 0.5], ["Br", "4e", 0.1512, 0.1516, 0.459], ["Br", "4e", 0.2974, 0.7318, 0.4337], ["Br", "4e", 0.4115, 0.0559, 0.2713]], "relaxed_in": "r²SCAN+U+rVV10 (U = 1.4 eV on Ti)", "before_relaxation": {"source": "a calculated one from the Alexandria database", "space_group": "P2_1/c", "cell": {"a": 7.593, "b": 8.36, "c": 13.068, "beta": 122.38}, "sites": [["Tl", "2a", 0, 0, 0], ["Tl", "4e", 0.2053, 0.0803, 0.7381], ["Ti", "2d", 0.5, 0, 0.5], ["Br", "4e", 0.1729, 0.1622, 0.4569], ["Br", "4e", 0.2801, 0.7372, 0.4311], ["Br", "4e", 0.4027, 0.0504, 0.2791]]}}, "values": {"formation_energy_eV_per_atom": -1.14, "energy_above_hull_meV_per_atom": 5, "band_gap_eV": 1.59, "gap_is_direct": false, "least_direct_gap_eV": 1.65, "density_g_per_cm3": 5.88, "volume_Å3_per_atom": 32.21, "magnetic_order": "ferromagnetic", "kind_of_order_is_decided_in_this_method": false, "net_moment_μB_per_formula_unit": 1.0, "formation_energy_with_spin_orbit_eV_per_atom": -1.086, "band_gap_with_spin_orbit_eV": 1.57, "dimensions_of_bonding": 3, "is_polar": false, "nearest_neighbours_Å": {"Ti–Br": 2.59, "Tl–Br": 3.2}, "neighbours": {"Tl1": "6 Br (2 at 3.20, 2 at 3.25 and 2 at 3.28 Å) [TlBr₆ octahedron, angles 79 to 101°]", "Tl2": "7 Br at 3.21 to 3.50 Å [1 more Br at 3.97 Å]", "Ti": "6 Br (2 at 2.59, 2 at 2.60 and 2 at 2.62 Å) [TiBr₆ octahedron]", "Br1": "1 Ti at 2.62 Å and 4 Tl at 3.25 to 3.50 Å", "Br2": "1 Ti at 2.59 Å and 3 Tl (1 at 3.28 and 2 at 3.42 Å)", "Br3": "1 Ti at 2.60 Å and 3 Tl (1 at 3.20, 1 at 3.21 and 1 at 3.27 Å)"}, "lowest_mixture_of_other_formulas": [{"formula": "TlBr", "space_group": "Pm-3m", "share_of_atoms": 0.6, "formation_energy_eV_per_atom": -0.954, "structure_is_from": "the Materials Project"}, {"formula": "TiBr3", "space_group": "P-1", "share_of_atoms": 0.4, "formation_energy_eV_per_atom": -1.432, "structure_is_from": "the Materials Project"}], "energy_above_that_mixture_meV_per_atom": 5}, "notes_on_the_results": {"notes": ["Through its 6 Br, Tl1 shares faces with 2 Tl, edges with 2 Tl, and corners with 4 Tl (Tl–Br–Tl 105 to 121°) and 6 Ti. Through its 7 Br, Tl2 shares a face with 1 Tl, edges with 4 Tl and 3 Ti, and corners with 6 Tl and 1 Ti. Through its 6 Br, Ti shares edges with 6 Tl, and corners with 8 Tl.", "The magnetic order is undecided, since the lowest states are too close to rank with confidence. The spins lie 7.2 Å or more apart and hardly couple, so they would be paramagnetic at all but the lowest temperatures.", "The gap depends on the order: in r²SCAN+U+rVV10 and on the same k-points, another state, with opposed spins and no net moment, has a gap that is 0.09 eV wider.", "Occupations of the d shells' natural orbitals, out of 1 for each spin, with U = 1.4 eV on Ti: Ti, majority 0.99, 0.30, 0.24, 0.11, 0.10 and minority 0.24, 0.22, 0.09 × 2, 0.06.", "The electrons with a U may settle in several states, and this is the lowest that a search found in this cell.", "The band gap is indirect, from a point near k = (0.5, 0.33, 0) to the zone-boundary point k = (0, 0.5, 0.5). Both edges of the gap belong to the majority spin. The least direct gap within one spin lies at a point near k = (0.5, 0.22, 0). Here k is in the reciprocal axes of the conventional cell."]}, "run_times": {"relaxation_and_ground_state": ["The learned potential PET-MAD, first guess at the structure, which DFT may not use (20 atoms): 10 s on 4 vCPUs (AMD EPYC).", "Our DFT code, r²SCAN+U+rVV10 single point, 16 runs (spin-polarised): from 7 s (20 atoms, 12 k-points, light settings) to 56 s (40 atoms, 20 k-points, light settings) on 16 vCPUs, summing to 7.5 min.", "Our DFT code, r²SCAN+U+rVV10 single point (20 atoms, 16 k-points, light settings): 21 s on 4 vCPUs (Intel Xeon).", "Our DFT code, r²SCAN+U+rVV10 search for the lowest filling of the orbitals, 2 runs (20 atoms, 4 k-points, spin-polarised, light settings): 1.8 to 17 min each on 4 vCPUs (Intel Xeon).", "Our DFT code, r²SCAN+U+rVV10 relaxation, 4 runs (spin-polarised): from 28 s (40 atoms, 36 k-points, 2 steps) to 1.9 min (20 atoms, 72 k-points, 2 steps) on 16 vCPUs, summing to 5.4 min.", "Our DFT code, r²SCAN+U+rVV10 single point with band energies, 4 runs (20 atoms, spin-polarised): from 12 s (12 k-points, bands at 19 k-points) to 78 s (72 k-points, bands at 70 k-points) on 16 vCPUs, summing to 2.4 min.", "Our DFT code, r²SCAN+U+rVV10+SOC single point with band energies (20 atoms, 12 k-points, bands at 19 k-points): 87 s on 16 vCPUs (Intel Xeon).", "Together these used 5.7 vCPU-hours."]}}